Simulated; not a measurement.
{"formula": "Na2MnGa2O6", "space_group": "C2/m", "property": "magnetic ground state among collinear orders", "method": {"name": "r²SCAN+U (U = 1.7 eV on Mn)", "program": "dft", "known_error": "On oxides and halides with a U in our tests, it told rightly whether a magnet has a net moment or is an antiferromagnet in 158 of 184, missed measured ordered moments by 0.3 μB on average, and gave an order to 10 of 11 that really have none. Its competing phases and elements may have used any of our builds. Put on one zero, their energies agreed within 0.13 meV per atom in nine of ten, but about one magnetic run in fifty ended in another state."}, "notes": ["The moments are spins alone, and a site's is that within a sphere whose radius is about 0.4 of its atom's shortest bond.", "In our tests on oxides, the gap in r²SCAN with a U missed measured ones by 0.5 eV on average, and was about as often too wide as too narrow."], "caution": "Some of these results are doubtful; see the notes after them.", "values": {"magnetic_order": "antiferromagnetic", "kind_of_order_is_decided_in_this_method": true, "net_moment_μB_per_formula_unit": 0.0, "site_moments_μB": {"Mn": [2.69, -2.69]}, "list_of_orders": [{"order": "the ground state's order (spins opposed in all of the Mn–Mn pairs at 5.05 Å, none at 5.08 Å and all at 5.70 Å)", "energy_meV_per_magnetic_atom": -4.8}, {"order": "spins opposed in all of the Mn–Mn pairs at 5.05 Å, none at 5.08 Å and none at 5.70 Å", "energy_meV_per_magnetic_atom": -4.8}, {"order": "spins opposed in half of the Mn–Mn pairs at 5.05 Å, all at 5.08 Å and none at 5.70 Å", "energy_meV_per_magnetic_atom": -4.7}, {"order": "spins opposed in half of the Mn–Mn pairs at 5.05 Å, all at 5.08 Å and all at 5.70 Å", "energy_meV_per_magnetic_atom": -4.6}, {"order": "parallel spins", "energy_meV_per_magnetic_atom": 0}]}, "structure": {"cell": {"a": 5.077, "b": 8.723, "c": 5.696, "beta": 107.34}, "sites": [["Na", "4g", 0, 0.1679, 0], ["Mn", "2c", 0, 0, 0.5], ["Ga", "4h", 0, 0.3347, 0.5], ["O", "4i", 0.2571, 0, 0.3134], ["O", "8j", 0.2216, 0.1633, 0.6887]], "relaxed_in": "r²SCAN+U (U = 1.7 eV on Mn)", "starting_structure": "a calculated one from the Alexandria database"}, "ground_state": {"method": "r²SCAN+U", "program": "dft", "energy_above_hull_meV_per_atom": 2}, "notes_on_the_results": {"notes": ["By their coarse meshes of k-points, the list's energies can be several meV off.", "Spins are opposed in all of the Mn–Mn pairs at 5.05 Å and in none at 5.08 Å.", "This is the lowest state found from seven collinear starts. The list's distances and energies, per Mn, are from rougher runs with fewer k-points, on the structure relaxed from parallel spins. With the full k-points, and relaxed only where that promised a gain, this state lies 4.8 meV per Mn below parallel spins. Relaxing this order promised next to no gain, so its structure is the one to which the parallel start relaxed. The list leaves out further states, from 0.0 up."]}}